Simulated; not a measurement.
{"material": "amorphous SiO₂/largely crystalline HfO₂ with an oxide layer of 50% Nb and 50% W", "family": "dipole layers between amorphous silica and largely crystalline hafnia", "design": {"dopant": "W", "codopant": "Nb", "share": 50}, "added_cations_1e14_per_cm2": {"Nb": 3.63, "W": 3.63}, "method": "Learned potentials made this structure. NEP89 quenched the two films, and PET-MAD relaxed them, and then, with every mass set to 25 u, melted the middle of the stack at 5000 K, held it at 3200 K for 4.5 ps, cooled it to 1400 K in 9 ps and then to 100 K, and relaxed it. r²SCAN at 500 eV (PAW, Γ point, dipole correction) then relaxed it for up to 12 steps, towards 0.12 eV/Å. Atoms tagged 0 stayed where the potentials put them, and those tagged 2 moved as one body. The undoped stacks' and crystalline oxides' values were calculated beforehand in the DFT code, with the same PAW files. A threshold shift is the vacuum step of a blank, which is the same stack with a layer of HfO₂, less this stack's.", "check_against_measurements": "This method missed its check: for six elements, differences between mean shifts were 0.32 V off, where 0.25 was allowed and predicting no change gives 0.44. That supports a large change's direction, and not its size. The other quantities are unchecked. No measured shift was compared for Nb. No measured shift was compared for W.", "limits": "There is no silicon channel, gate metal or fixed charge, and the layer was put at the interface by hand. The potentials have no explicit long-range electrostatics. PET-MAD's energies favour large dipoles more than r²SCAN's do, so it probably exaggerates differences between layers. The slab's free faces can set its gap. The melt's height is fixed by an assumed volume for each oxide, which the added thickness mostly repeats.", "note": "This is one small glass. Its step scatters from glass to glass by 0.6 to 1.2 V, depending on the layer, so only the mean of many is a prediction. A state's shares are as the DFT code divides it among the atoms, and another division would give other shares.", "zero_of_the_shifts": "The blank only adds HfO₂ to HfO₂, which should shift nothing, yet its vacuum step lies 0.26 ± 0.05 V from that of the stack with no layer, for an unknown cause. So the zero of these shifts is unsure by about that much, and those from the blank were mostly more negative than the measured ones. This layer's mean shift is negative from the blank and positive from the stack with no layer, so the calculation doesn't show which way it moves a threshold.", "threshold_shift_of_all_cells_V": {"mean": -0.251, "standard_error": 0.067, "cells": 125, "mean_from_the_stack_with_no_layer": 0.015}, "left_out_of_the_mean_because": "the gap was under 0.2 eV", "r2SCAN": {"vacuum_step_hafnia_less_silica_eV": -3.523, "slab_gap_eV": 0.043, "highest_filled_state_shares": {"O": 0.95, "Si": 0.05, "Hf": 0.0, "Nb": 0.0, "W": 0.0}, "lowest_empty_state_shares": {"O": 0.32, "Si": 0.0, "Hf": 0.04, "Nb": 0.44, "W": 0.2}, "threshold_shift_V": 1.953, "largest_force_left_eV_per_angstrom": 1.729, "dopants": {"Nb": {"effective_coordination_number": 5.35, "oxygen_bond_angstrom": 1.961, "share_of_its_oxygens_on_Si": 0.0, "share_of_its_oxygens_on_Hf": 0.73}, "W": {"effective_coordination_number": 4.53, "oxygen_bond_angstrom": 1.844, "share_of_its_oxygens_on_Si": 0.06, "share_of_its_oxygens_on_Hf": 0.5}}, "Si_O_Si_bridges": 47, "oxygens_on_one_Si": 2, "O_O_bonds": 0}, "structure_from_the_learned_potentials": {"cell_angstrom": [10.5, 10.5, 30.0], "elements": "O Si Si O O Si Si O O Si O O O O O O Si Si O O O O O Si O O O O O Si O O Si Si Si O O O O O Si O Si O O Si O Si O O O O O O Si Si Si O Si O Si O O O O O Si Si Si O O O O O O O Hf O O Hf Hf O Hf O Hf O O Hf O O O Hf O O Hf O Hf O O Hf O O O O Hf O O O Hf Hf O O O Hf O Hf O Hf O O O Hf O Hf O Hf O O O Hf O O Hf O O Hf O Hf O O O Hf O O Nb O O O W O O O O Nb O O O W O O W O O O O O O O W Nb O O Nb O", "tags": "011101101001001000001100111100000101100011010011010001100011010011011000122121121211212112122221111211222212211222212111211221121211122122112122111111111111111111111111111111", "positions_angstrom": [[3.617, 1.126, 7.172], [0.219, 0.791, 11.368], [7.826, 0.65, 11.665], [7.913, 0.744, 10.039], [2.63, 7.328, 5.345], [6.952, 5.735, 11.392], [3.072, 1.513, 11.284], [6.095, 4.151, 5.582], [6.86, 6.97, 12.471], [1.507, 3.139, 5.968], [9.418, 0.23, 5.799], [1.989, 8.422, 9.704], [2.141, 4.634, 5.729], [0.182, 6.115, 5.791], [6.075, 2.871, 9.941], [10.441, 2.784, 5.635], [6.279, 2.517, 5.772], [1.749, 6.162, 6.121], [7.219, 9.412, 6.65], [8.988, 1.961, 7.722], [0.456, 0.141, 16.14], [9.333, 1.029, 12.216], [2.459, 2.173, 5.071], [8.832, 9.543, 6.751], [6.337, 4.361, 12.064], [4.677, 8.36, 10.815], [8.26, 8.087, 10.102], [4.926, 8.828, 13.18], [9.32, 8.074, 6.355], [2.61, 7.685, 8.44], [4.846, 8.746, 6.112], [6.202, 2.205, 7.371], [6.778, 5.261, 6.572], [6.591, 8.467, 12.968], [9.443, 6.507, 6.727], [10.438, 1.256, 9.835], [6.718, 1.728, 12.178], [1.699, 2.822, 7.563], [9.465, 6.393, 8.358], [7.808, 2.2, 5.32], [1.147, 8.278, 11.072], [5.88, 6.095, 10.246], [3.26, 8.761, 5.888], [0.122, 7.058, 10.83], [5.09, 1.649, 5.056], [9.194, 1.832, 6.097], [2.941, 1.616, 9.673], [3.771, 8.972, 11.977], [9.324, 9.931, 8.25], [8.442, 5.559, 10.779], [3.969, 6.852, 8.754], [2.619, 8.9, 7.366], [6.53, 4.688, 8.072], [0.455, 9.691, 11.427], [5.807, 2.91, 11.529], [3.077, 2.262, 8.199], [6.088, 8.315, 7.018], [6.265, 6.781, 6.528], [9.19, 6.834, 9.957], [9.976, 2.698, 15.986], [3.602, 1.123, 5.541], [4.203, 2.592, 11.799], [8.343, 5.433, 6.228], [1.749, 6.509, 7.728], [7.336, 9.709, 12.287], [0.251, 4.182, 13.829], [5.746, 3.326, 8.449], [9.13, 0.875, 8.951], [5.193, 7.394, 9.646], [5.972, 8.356, 8.65], [3.092, 10.142, 5.038], [4.138, 3.494, 8.299], [2.642, 9.576, 17.752], [0.255, 7.823, 22.938], [0.304, 9.574, 24.893], [6.459, 4.845, 19.293], [1.67, 9.572, 23.418], [7.946, 0.939, 15.985], [5.658, 5.149, 16.257], [6.919, 2.566, 23.437], [10.433, 7.798, 20.846], [5.507, 0.82, 22.948], [7.847, 9.356, 19.484], [0.44, 5.012, 16.279], [9.51, 4.317, 24.529], [5.797, 2.508, 15.444], [8.362, 9.57, 24.959], [5.911, 1.254, 17.218], [2.674, 6.184, 17.506], [8.03, 4.316, 23.15], [5.798, 9.956, 16.472], [6.918, 6.067, 23.436], [3.105, 9.57, 24.953], [8.364, 6.07, 24.958], [1.669, 2.572, 23.416], [3.666, 7.307, 14.805], [5.198, 7.813, 20.846], [1.504, 2.686, 21.167], [9.26, 6.006, 21.211], [6.922, 9.568, 23.432], [4.128, 9.809, 20.639], [6.671, 9.528, 21.267], [5.548, 2.566, 24.909], [5.503, 4.315, 22.95], [1.668, 6.072, 23.418], [2.785, 7.823, 23.134], [9.397, 9.741, 20.723], [8.033, 7.818, 23.145], [9.509, 7.819, 24.528], [5.225, 4.192, 20.718], [6.68, 6.162, 21.374], [5.504, 7.811, 22.95], [8.363, 2.566, 24.962], [9.511, 0.819, 24.527], [5.549, 6.064, 24.909], [2.646, 6.055, 19.599], [0.253, 4.321, 22.937], [5.556, 0.874, 20.846], [3.604, 9.89, 15.245], [3.172, 4.542, 15.175], [0.306, 2.572, 24.894], [2.505, 0.623, 16.382], [6.529, 2.607, 21.324], [4.252, 4.32, 24.531], [5.548, 9.568, 24.9], [10.386, 4.223, 20.895], [1.335, 6.027, 21.221], [2.787, 0.82, 23.132], [1.364, 9.495, 21.289], [4.252, 7.819, 24.531], [3.694, 4.338, 19.242], [1.706, 2.715, 17.218], [2.572, 2.631, 19.164], [2.783, 4.324, 23.135], [0.305, 6.07, 24.895], [0.135, 0.933, 20.864], [0.258, 0.826, 22.937], [4.253, 0.819, 24.529], [9.452, 2.484, 20.998], [1.074, 4.261, 19.127], [8.036, 0.818, 23.142], [1.584, 3.386, 15.203], [3.106, 2.571, 24.945], [3.106, 6.073, 24.95], [7.812, 6.057, 19.817], [6.579, 7.696, 19.361], [9.348, 6.578, 14.36], [8.565, 4.765, 16.678], [9.493, 0.919, 16.828], [9.769, 2.039, 18.347], [1.271, 7.811, 19.365], [6.711, 8.404, 14.608], [9.001, 7.605, 19.319], [10.172, 3.856, 17.697], [3.57, 0.041, 11.732], [7.038, 2.95, 17.579], [4.17, 5.991, 21.057], [9.507, 4.981, 14.88], [2.381, 8.155, 12.187], [4.198, 2.261, 20.394], [6.825, 3.85, 16.01], [5.067, 7.563, 16.776], [9.13, 4.638, 19.16], [1.636, 0.753, 19.429], [3.741, 7.758, 19.433], [7.85, 4.145, 14.438], [8.99, 10.099, 17.99], [3.968, 1.534, 17.633], [5.005, 8.702, 15.387], [3.815, 6.022, 16.122], [1.536, 1.636, 11.862], [2.333, 1.702, 14.742], [2.519, 9.345, 19.54], [6.515, 0.478, 19.047]]}, "structure_after_r2SCAN": {"cell_angstrom": [10.5, 10.5, 30.0], "elements": "O Si Si O O Si Si O O Si O O O O O O Si Si O O O O O Si O O O O O Si O O Si Si Si O O O O O Si O Si O O Si O Si O O O O O O Si Si Si O Si O Si O O O O O Si Si Si O O O O O O O Hf O O Hf Hf O Hf O Hf O O Hf O O O Hf O O Hf O Hf O O Hf O O O O Hf O O O Hf Hf O O O Hf O Hf O Hf O O O Hf O Hf O Hf O O O Hf O O Hf O O Hf O Hf O O O Hf O O Nb O O O W O O O O Nb O O O W O O W O O O O O O O W Nb O O Nb O", "tags": "011101101001001000001100111100000101100011010011010001100011010011011000122121121211212112122221111211222212211222212111211221121211122122112122111111111111111111111111111111", "positions_angstrom": [[3.617, 1.126, 7.172], [0.248, 0.749, 11.364], [7.841, 0.686, 11.617], [7.926, 0.808, 10.003], [2.63, 7.328, 5.345], [6.966, 5.761, 11.425], [3.099, 1.492, 11.294], [6.095, 4.151, 5.582], [6.884, 6.985, 12.547], [1.507, 3.139, 5.968], [9.418, 0.23, 5.799], [2.017, 8.424, 9.718], [2.141, 4.634, 5.729], [0.182, 6.115, 5.791], [6.072, 2.903, 9.95], [10.441, 2.784, 5.635], [6.279, 2.517, 5.772], [1.749, 6.162, 6.121], [7.219, 9.412, 6.65], [8.988, 1.961, 7.722], [0.683, 0.038, 16.27], [9.351, 0.977, 12.201], [2.459, 2.173, 5.071], [8.832, 9.543, 6.751], [6.321, 4.393, 12.09], [4.684, 8.364, 10.826], [8.379, 8.17, 10.162], [4.929, 8.712, 13.245], [9.32, 8.074, 6.355], [2.61, 7.685, 8.44], [4.846, 8.746, 6.112], [6.202, 2.205, 7.371], [6.778, 5.261, 6.572], [6.594, 8.524, 12.905], [9.443, 6.507, 6.727], [10.479, 1.208, 9.83], [6.782, 1.79, 12.176], [1.699, 2.822, 7.563], [9.465, 6.393, 8.358], [7.808, 2.2, 5.32], [1.18, 8.249, 11.085], [5.911, 6.143, 10.274], [3.26, 8.761, 5.888], [0.187, 7.009, 10.842], [5.09, 1.649, 5.056], [9.194, 1.832, 6.097], [2.975, 1.598, 9.681], [3.796, 8.945, 12.006], [9.324, 9.931, 8.25], [8.445, 5.594, 10.809], [3.969, 6.852, 8.754], [2.619, 8.9, 7.366], [6.53, 4.688, 8.072], [0.513, 9.661, 11.47], [5.819, 2.933, 11.537], [3.077, 2.262, 8.199], [6.088, 8.315, 7.018], [6.265, 6.781, 6.528], [9.226, 6.863, 9.97], [9.896, 2.446, 16.263], [3.602, 1.123, 5.541], [4.229, 2.569, 11.828], [8.343, 5.433, 6.228], [1.749, 6.509, 7.728], [7.251, 9.76, 12.179], [0.138, 3.99, 14.078], [5.746, 3.326, 8.449], [9.164, 0.875, 8.938], [5.185, 7.407, 9.644], [5.972, 8.356, 8.65], [3.092, 10.142, 5.038], [4.138, 3.494, 8.299], [2.831, 9.474, 17.78], [0.415, 7.681, 23.018], [0.464, 9.432, 24.972], [6.586, 4.718, 19.38], [1.829, 9.431, 23.498], [8.098, 0.387, 16.339], [5.294, 4.443, 16.611], [7.078, 2.424, 23.516], [10.591, 7.657, 20.928], [5.667, 0.679, 23.028], [8.019, 9.198, 19.579], [0.427, 4.78, 16.479], [9.67, 4.175, 24.608], [6.09, 2.118, 15.49], [8.522, 9.428, 25.038], [6.029, 0.785, 17.146], [2.912, 6.01, 17.613], [8.19, 4.174, 23.229], [6.162, 9.167, 17.131], [7.078, 5.925, 23.516], [3.265, 9.429, 25.032], [8.524, 5.928, 25.038], [1.829, 2.43, 23.495], [3.653, 7.81, 15.47], [5.348, 7.718, 20.912], [1.654, 2.525, 21.227], [9.409, 5.848, 21.315], [7.081, 9.426, 23.512], [4.319, 9.68, 20.674], [6.83, 9.374, 21.36], [5.708, 2.424, 24.988], [5.663, 4.174, 23.03], [1.828, 5.931, 23.498], [2.944, 7.681, 23.214], [9.518, 9.555, 20.936], [8.193, 7.676, 23.224], [9.668, 7.677, 24.608], [5.376, 4.059, 20.815], [6.836, 6.025, 21.471], [5.664, 7.67, 23.029], [8.523, 2.424, 25.041], [9.67, 0.677, 24.607], [5.709, 5.922, 24.988], [2.83, 5.95, 19.695], [0.413, 4.179, 23.016], [5.758, 0.745, 20.884], [4.597, 10.337, 15.706], [3.049, 4.781, 15.032], [0.465, 2.43, 24.973], [2.761, 0.639, 16.483], [6.696, 2.478, 21.405], [4.411, 4.178, 24.61], [5.708, 9.426, 24.979], [10.537, 4.047, 20.992], [1.499, 5.881, 21.298], [2.947, 0.678, 23.212], [1.525, 9.355, 21.362], [4.412, 7.677, 24.61], [3.799, 4.186, 19.432], [1.931, 2.525, 17.237], [2.749, 2.479, 19.26], [2.942, 4.183, 23.214], [0.464, 5.928, 24.974], [0.263, 0.766, 20.91], [0.418, 0.684, 23.016], [4.413, 0.677, 24.608], [9.614, 2.324, 21.196], [1.171, 4.061, 19.174], [8.195, 0.676, 23.221], [1.668, 3.35, 15.274], [3.266, 2.429, 25.024], [3.266, 5.931, 25.029], [7.956, 5.906, 19.938], [6.744, 7.543, 19.47], [9.425, 6.485, 14.676], [8.524, 4.538, 16.938], [9.707, 0.651, 17.052], [10.044, 1.78, 18.598], [1.452, 7.683, 19.446], [6.933, 8.748, 14.535], [9.165, 7.433, 19.43], [10.181, 3.632, 17.881], [3.6, 0.02, 11.774], [7.035, 2.544, 17.77], [4.334, 5.894, 21.143], [9.428, 4.853, 15.126], [2.416, 8.112, 12.216], [4.357, 2.111, 20.534], [6.777, 3.562, 16.289], [5.786, 6.808, 16.187], [9.187, 4.394, 19.344], [1.846, 0.593, 19.526], [3.934, 7.636, 19.465], [7.686, 4.23, 14.731], [9.498, 9.87, 18.344], [4.184, 1.384, 17.837], [5.422, 8.608, 15.594], [3.911, 6.013, 16.136], [1.562, 1.603, 11.877], [2.505, 1.678, 14.836], [2.686, 9.224, 19.561], [6.719, 0.284, 19.1]]}, "run_times": ["melt and quench of 2 cells with the learned potential PET-MAD, 64 runs (174 atoms): 2,181 to 5,642 s each on 4 vCPUs (AMD EPYC, Intel Xeon).", "r²SCAN relaxation, 128 runs (174 atoms): 111 to 949 s each on 16 vCPUs (AMD EPYC, Intel Xeon).", "HSE06 single point, 4 runs (174 atoms): 442 to 530 s each on 16 vCPUs (AMD EPYC)."]}